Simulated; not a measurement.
{"formula": "ZnBeS2", "space_group": "Pmn2_1", "property": "lattice thermal conductivity", "of": {"temperature_K": 600}, "method": {"name": "the phonons' Boltzmann equation with three-phonon, four-phonon and isotope scattering, and wave-like tunnelling between branches, on forces from r²SCAN", "program": "The DFT code, phono3py 4.13 and FourPhonon 1.3, with our own scripts for the force constants", "known_error": "In our test of r²SCAN near 300 K on 44 crystals that are bonded in three dimensions, it lay typically 13% above single crystals' measured values and 50% above polycrystals', and one in ten was off by a factor of 2."}, "notes": ["Zn and Be are ordered here on sites with like surroundings, over which a real sample may mix them at random. The conductivity is the ordered model's. Scattering by disorder is left out, so the disordered alloy's may be several times lower, above all where it mixes unlike masses.", "The conductivity is a mean over directions, for the perfect lattice as it is at 0 K, whether or not that survives to this temperature.", "The force constants were fitted to the forces in 178 randomly displaced supercells, with Born charges found by perturbation theory with r²SCAN.", "The strongest bonds set the cubic forces' share, which says little of a loosely held atom.", "The carriers' medians are weighted by the heat that each mode carries, and that of the free path needn't be the product of the other two. These medians follow whichever modes still carry the heat, so more scattering can raise them.", "Branches are counted from the lowest at each wavevector.", "The phonons' mesh has 1,309 wavevectors, and a listed mode's share of the heat is that of all its equivalent wavevectors together. The modes nearest Γ also stand for the longer waves that the mesh misses, so their shares, and those of the lowest frequencies, depend on the mesh.", "Tunnelling between branches is in the conductivity, and is left out of the shares of the heat and of the medians.", "An element's sites are numbered in the order in which the structure lists them.", "Wavevectors q are in the reciprocal axes of the conventional cell.", "The remaining notes are on the crystal's structure and ground state.", "The gap in r²SCAN is typically 20 to 30% too narrow, by our tests."], "structure": {"cell": {"a": 3.614, "b": 7.277, "c": 5.126}, "sites": [["Zn", "2a", 0, 0.1368, 0], ["Be", "2a", 0, 0.6152, 0.0033], ["S", "2a", 0, 0.393, 0.2715], ["S", "2a", 0, 0.859, 0.2216]], "relaxed_in": "r²SCAN", "starting_structure": "a calculated one from the Alexandria database"}, "values": {"conductivity_W_per_m_K": 8.6, "conductivity_by_axis_W_per_m_K": {"a": 10, "b": 7.6, "c": 7.9}, "isotopically_pure_conductivity_W_per_m_K": 8.8, "conductivity_in_100_nm_grains_W_per_m_K": 4.6, "conductivity_by_axis_within_one_100_nm_grain_W_per_m_K": {"a": 6.2, "b": 3.6, "c": 4.0}, "frequency_below_which_heat_is_carried_in_100_nm_grains_cm-1": {"50%": 78, "90%": 219}, "percent_of_heat_by_the_lowest_three_branches_in_100_nm_grains": 66, "lattice_thermal_diffusivity_mm2_per_s": 3.7, "isochoric_heat_capacity_MJ_per_m3_K": 2.33, "heat_carriers": {"median_free_path_nm": 86, "median_speed_km_per_s": 3.2, "median_lifetime_ps": 24, "percent_of_heat_capacity_that_carries_half_the_heat": 0.49}, "frequency_below_which_heat_is_carried_cm-1": {"50%": 55, "90%": 170}, "percent_of_heat_by_frequency_cm-1": {"0 to 25": 8, "25 to 50": 33, "50 to 75": 29, "75 to 100": 13, "100 to 125": 2, "125 to 150": 3, "150 to 175": 3, "175 to 200": 3, "200 to 225": 2, "over 225": 5}, "percent_of_heat_by_branch": {"1": 33, "2": 24, "3": 24, "4": 3, "5": 2, "6": 1, "7 to 24": 13}, "modes_that_carry_the_most_heat": [{"branch": 3, "at": "q = (1/17, 1/7, 0)", "equivalent_wavevectors": 4, "frequency_cm-1": 52, "speed_km_per_s": 6.0, "lifetime_ps": 50, "percent_of_heat": 3.3}, {"branch": 3, "at": "q = (0, 0, 1/11)", "equivalent_wavevectors": 2, "frequency_cm-1": 37, "speed_km_per_s": 6.1, "lifetime_ps": 79, "percent_of_heat": 3.0}, {"branch": 3, "at": "q = (1/17, 0, 0)", "equivalent_wavevectors": 2, "frequency_cm-1": 36, "speed_km_per_s": 6.4, "lifetime_ps": 80, "percent_of_heat": 2.9}, {"branch": 3, "at": "q = (1/17, 1/7, 1/11)", "equivalent_wavevectors": 8, "frequency_cm-1": 67, "speed_km_per_s": 5.9, "lifetime_ps": 24, "percent_of_heat": 2.7}, {"branch": 3, "at": "q = (0, 1/7, 0)", "equivalent_wavevectors": 2, "frequency_cm-1": 44, "speed_km_per_s": 6.6, "lifetime_ps": 51, "percent_of_heat": 2.6}, {"branch": 1, "at": "q = (1/17, 1/7, 1/11)", "equivalent_wavevectors": 8, "frequency_cm-1": 32, "speed_km_per_s": 3.2, "lifetime_ps": 77, "percent_of_heat": 2.6}, {"branch": 1, "at": "q = (0, 1/7, 0)", "equivalent_wavevectors": 2, "frequency_cm-1": 20, "speed_km_per_s": 3.0, "lifetime_ps": 190, "percent_of_heat": 2.0}, {"branch": 1, "at": "q = (1/17, 0, 0)", "equivalent_wavevectors": 2, "frequency_cm-1": 16, "speed_km_per_s": 2.9, "lifetime_ps": 250, "percent_of_heat": 1.9}], "heat_capacity_weighted_anharmonic_linewidth_percent_of_frequency": 1.8, "cubic_forces_at_classical_thermal_displacements_percent_of_harmonic": 24, "four_phonon_percent_of_heat_carrying_phonons_scattering": 12, "tunnelling_percent_of_conductivity": 2}, "ground_state": {"method": "r²SCAN", "program": "dft", "energy_above_hull_meV_per_atom": 25, "magnetic_order": "none"}, "notes_on_the_results": {"notes": ["The conductivity would be 15% higher without four-phonon scattering, and 1% lower in the relaxation-time approximation.", "Our own correction for the longest sound waves, which phono3py's mesh samples poorly, gives 15% of the conductivity.", "The grains' walls are taken to scatter every phonon. The conductivity in grains includes 0.16 W/(m K) of tunnelling, which was calculated again with the walls' scattering added to the modes' widths. The values by axis within one grain include tunnelling.", "By the fitted force constants, the lowest optical mode at Γ is 89 cm⁻¹, moving the atoms mostly along a, with 78% of its kinetic energy on Zn and 22% on S (21% on S2); and the lowest mode of the waves that double the cell, at q = (0, 1/2, 0), is 60 cm⁻¹, moving the atoms mostly along a, with 70% of its kinetic energy on Zn and 29% on S (27% on S2). A mode can be low because its atoms are heavy, so these shares needn't show which atom is held most loosely.", "A separate calculation of its harmonic spectrum, by frozen waves, found no imaginary mode at its own wavevectors."]}, "run_times": {"this_property": ["Drawing of randomly displaced supercells: 1 s on 4 vCPUs (Intel Xeon).", "r²SCAN single point, 134 runs: from 6 s (24 atoms, 12 k-points) to 18 s (40 atoms, 10 k-points) on 4 vCPUs (AMD EPYC), summing to 27 min.", "r²SCAN single point, 48 runs: from 5 s (32 atoms, 18 k-points) to 13 s (40 atoms, 3×3×3 k-mesh) on 16 vCPUs (AMD EPYC), summing to 6.6 min.", "r²SCAN DFPT permittivity and Born charges with their ground state (8 atoms, 80 k-points, further k-points of its own for the field's response): 31 s on 4 vCPUs (AMD EPYC).", "phono3py and FourPhonon, phonon Boltzmann transport with three-phonon scattering and randomly sampled four-phonon processes, after a fit of force constants to given forces (8 atoms, 1,309 three-phonon q-points): 3.8 min on 16 vCPUs (AMD EPYC).", "Together these used 4.6 vCPU-hours."]}}